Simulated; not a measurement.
{"formula": "K3Cd2ZnF9", "space_group": "P-3m1", "property": "refractive index and optical absorption", "method": {"name": "r²SCAN by independent particles, moved to HSE06's gap, without excitons, local fields, phonons or spin–orbit coupling", "program": "dft", "known_error": "In our tests on 54 crystals with direct gaps over 1.2 eV, it missed the refractive index measured below the gap by 3% on average, while Abbe numbers were about a quarter too high, and absorption near the edge was often only half the measured."}, "notes": ["The onsets rest on HSE06's gap, which is too narrow in such halides, and leave out excitons, which lower a real edge and so take back part of that error. In our tests on five, that gap lay from 1.5 eV under the measured edge of absorption to 0.3 above it.", "Coordinates of k are in the reciprocal axes of the conventional cell.", "The remaining notes are on the crystal's structure and ground state.", "The gap of a halide in r²SCAN is typically 25 to 35% too narrow, by our tests."], "values": {"refractive_index_at_long_wavelengths": 1.47, "electronic_permittivity": 2.16, "refractive_index_at_589_nm": 1.48, "birefringence_at_long_wavelengths": 0.0, "birefringence_at_589_nm": 0.0, "abbe_number": 79, "onset_of_direct_absorption_at_1_per_μm_eV": 7.35, "onset_above_band_gap_eV": 1.94, "onset_of_direct_absorption_at_10_per_μm_eV": 7.61, "direct_absorption_at_589_nm_per_μm": 0, "efficiency_of_an_ideal_solar_cell_0.5_μm_thick_by_direct_absorption_percent": 0.0}, "structure": {"cell": {"a": 6.029, "c": 7.404}, "sites": [["K", "1a", 0, 0, 0], ["K", "2d", "1/3", "2/3", 0.3328], ["Cd", "2d", "1/3", "2/3", 0.8209], ["Zn", "1b", 0, 0, 0.5], ["F", "3e", 0.5, 0, 0], ["F", "6i", 0.1585, 0.8415, 0.6558]], "relaxed_in": "r²SCAN", "starting_structure": "a calculated one from the Alexandria database"}, "ground_state": {"method": "r²SCAN", "program": "dft", "energy_above_hull_meV_per_atom": 18, "magnetic_order": "none"}, "notes_on_the_results": {"notes": ["Every transition is moved up by 1.49 eV, which makes the least direct gap 5.81 eV, as in HSE06. The band gap in HSE06 is 5.41 eV, and without phonons nothing is absorbed between the two.", "The transition across r²SCAN's least direct gap, at a point near k = (0.06, 0, 0.12), is forbidden or nearly so: its Kane energy 2|p|²/m is under 0.01 eV. The first transition at that point whose mean Kane energy is 1 eV or more lies 1.67 eV higher.", "Direct absorption that is under 1 per μm, but can still matter in a thick piece, begins at the least direct gap of 5.81 eV.", "The polarisations' onsets lie close together: their spread, from where one reaches 1 per μm to where all do, is 0.01 eV.", "Up to 13 eV, the mean ε₂, smoothed by 0.1 eV, has peaks of 1.4 at 8.6 eV, 1.2 at 9.8 eV, 1.0 at 10.8 eV and 1.4 at 12.7 eV."]}, "run_times": {"this_property": ["HSE06 single point with band energies (15 atoms, 18 k-points, bands at 3 k-points): 44 s on 16 vCPUs (Intel Xeon).", "r²SCAN single point with independent-particle optics (15 atoms, 100 k-points, 120 bands, k·p interpolation between the k-points): 42 s on 4 vCPUs (Intel Xeon).", "r²SCAN single point with independent-particle optics (15 atoms, 100 k-points, 1 k-point for the optics, 28 empty bands): 16 s on 4 vCPUs (Intel Xeon).", "Together these used 16 vCPU-minutes."]}}